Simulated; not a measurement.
{"formula": "PbUO2(SeO3)2", "space_group": "Pmc2_1", "property": "point defect", "of": {"defect": "C on O's site", "site": ["O", "4c", 0.3518, 0.3509, 0.6135]}, "method": {"name": "HSE06 supercell at one k-point, with the atoms held where r²SCAN left them after a search in PBEsol, and corrected for its size", "program": "VASP 6.6.1, with our DFT code for the band gap and the permittivities, and pydefect 0.10.1 for the correction"}, "notes": ["In such a compound of Pb, HSE06's gap may be too wide as well as too narrow, and the levels' depths err with it.", "The remaining notes are on the crystal's structure and ground state.", "Where empty 5f levels set the gap, that in r²SCAN can be far narrower than a hybrid functional's, and we haven't tested it against measurement.", "With spin–orbit coupling a gap in r²SCAN is usually too narrow, so it needn't be nearer the real one than the gap without."], "caution": "Some of these results are doubtful; see the notes after them.", "structure": {"cell": {"a": 11.955, "b": 5.922, "c": 11.464}, "sites": [["Pb", "2a", 0, 0.0082, 0], ["Pb", "2b", 0.5, 0.4377, 0.2003], ["U", "4c", 0.2481, 0.5039, 0.4454], ["Se", "2a", 0, 0.3531, 0.2516], ["Se", "2b", 0.5, 0.1043, 0.9326], ["Se", "4c", 0.2677, 0.1391, 0.669], ["O", "2a", 0, 0.0893, 0.1995], ["O", "2b", 0.5, 0.1993, 0.7948], ["O", "4c", 0.1073, 0.3318, 0.3503], ["O", "4c", 0.1529, 0.3249, 0.0313], ["O", "4c", 0.1652, 0.1975, 0.5692], ["O", "4c", 0.2197, 0.2508, 0.7951], ["O", "4c", 0.3463, 0.3406, 0.3589], ["O", "4c", 0.3518, 0.3509, 0.6135], ["O", "4c", 0.3902, 0.245, 0.9969]], "relaxed_in": "r²SCAN", "starting_structure": "a measured one from the Crystallography Open Database"}, "values": {"host_band_gap_eV": 3.55, "stable_charges": [4, 1, 0], "further_charges_may_be_stable": true, "transition_levels": [{"charges": "+4/+1", "above_valence_band_eV": 1.47, "below_conduction_band_eV": 2.08}, {"charges": "+1/0", "above_valence_band_eV": 1.5, "below_conduction_band_eV": 2.05}]}, "ground_state": {"method": "r²SCAN", "program": "our DFT code", "energy_above_hull_meV_per_atom": 0, "magnetic_order": "none"}, "notes_on_the_results": {"notes": ["Charges from +4 to −2 were calculated, in a supercell of 96 atoms whose images lie 11.8 Å apart. There, at one mean-value k-point, away from Γ, VASP relaxed 25 defect structures with PBEsol, and then, with r²SCAN, the best at each charge that the defect held. A relaxation stops, often at its first step in the second functional, once it is predicted to gain under 4 meV more in the first or 8 meV in the second, and that gain is counted. One that runs out of steps may have up to 50 meV left. The size correction (after Kumagai and Oba) uses a static permittivity of 8.1 to 18.6 by axis. Of three sites it is on the one that is lowest at a charge of −2, by 0.00 and 0.72 eV in PBEsol. Its other charges were started only there, and on another site its levels may differ. Of the nine sites that O has, only three were calculated.", "VASP then ran HSE06 on five of the defect's structures and on the perfect cell, with the atoms held. Those are the states that were stable in r²SCAN or might become so, and the hybrid hasn't tested any other charge. The valence-band top is the perfect cell's highest level, moved by r²SCAN's step from its k-point to the true top, and the gap of 3.5 eV is HSE06's by our DFT code. These values leave out spin–orbit coupling, which narrows the ground state's gap by 0.19 eV.", "As the Fermi level rises through the gap, the defect's charge goes from +4 to +1, then 0. (+4/+1) lies 1.47 eV above the valence-band top and 2.08 eV below the conduction-band bottom. It takes more than one electron at once (negative U), and there the charge +3 lies 0.36 eV higher and +2 lies 0.40 eV higher. (+1/0) lies 1.50 eV above the valence-band top and 2.05 eV below the conduction-band bottom. No negative state was found to be stable in the gap.", "Counting from the valence-band top, the study from r²SCAN's energies, in the same gap, has (+4/0) at 1.43 eV.", "At a charge of 0, it has 1 O at 1.26 Å, 1 Se at 1.84 Å and 1 U at 2.45 Å, where O had 1 Se at 1.73 Å, 1 Pb at 2.39 Å and 1 U at 2.46 Å (of which 1 Pb is now 4.00 Å away), and lies 1.7 Å off the site, and one O atom has moved 1.2 Å off its site. At a charge of +1, with one unpaired electron and 81% of the atoms' spin on one C, one O and one Se, it has 1 O at 1.21 Å and 1 Se at 1.82 Å, where O had 1 Se at 1.73 Å, 1 Pb at 2.39 Å and 1 U at 2.46 Å (of which 1 Pb is now 4.20 Å away and 1 U is now 2.76 Å away), and lies 1.8 Å off the site, and 2 O atoms have moved 1.0 to 1.2 Å off their sites. At a charge of +4, it has 1 O at 1.16 Å, where O had 1 Se at 1.73 Å, 1 Pb at 2.39 Å and 1 U at 2.46 Å (of which 1 Pb is now 3.59 Å away, 1 U is now 3.74 Å away and 1 Se is now 2.65 Å away), and lies 1.4 Å off the site, and one O atom has moved 2.2 Å towards the defect's site.", "At a charge of +4, HSE06 leaves a force of 1.7 eV/Å, net of any in the perfect cell, on an atom, so that state might gain up to some tenths of an eV by relaxing.", "Much of the conduction-band bottom lies on U, whose 5f levels r²SCAN misplaces, so the defect's levels are less sure than usual.", "No charge more positive than +4 was calculated, though it may reach one, so a level may be missing. Only the nearest neighbours are listed, so longer bonds may be left out.", "The remaining notes are on the crystal's structure and ground state.", "The ground state's band edges weren't searched for again with spin–orbit coupling, so its gap with that may be too wide."], "on_the_method": {"known_error": "Only two deep acceptors' levels were checked, which were 0.06 and 0.13 eV deeper than measured."}}, "run_times": {"this_property": ["Our DFT code, r²SCAN single point (48 atoms, 12 k-points): 48 s on 4 vCPUs (AMD EPYC).", "Our DFT code, HSE06 single point (48 atoms, 8 k-points): 4.3 min on 32 vCPUs (AMD EPYC).", "Our DFT code, r²SCAN single point with band energies (48 atoms, 45 k-points, bands at 4 k-points): 28 s on 16 vCPUs (AMD EPYC).", "Our DFT code, r²SCAN DFPT Γ-point phonons, permittivity and Born charges with their ground state (48 atoms, 24 k-points, 96-point k-mesh for the field's response in a reduced basis): 5.6 h on 16 vCPUs (AMD EPYC).", "pydefect, finite-size charge corrections, 33 runs: 2 to 3 s each on 4 vCPUs, summing to 81 s.", "Its runs, timed or not, include those on the perfect crystal, and the semilocal search for the defect's structures."]}}